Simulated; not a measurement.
{"formula": "TaNb2Tc3", "space_group": "P4/mmm", "property": "Bader charges", "method": {"name": "r²SCAN, with Bader's analysis of the density", "program": "our DFT code", "known_error": "In our tests on over 100 crystals, our DFT code's and VASP's mean charges of an element differed by 0.01 e in the median, and by about 0.3 e at most, in perchlorates, where our DFT code's match a calculation with all the electrons."}, "notes": ["A Bader charge is not an oxidation state: in a salt it's usually smaller, and in an alloy it also counts how the atoms share the space.", "Our own script averages the atoms' charges, and gives any maximum of the density on a bond between two like atoms of a non-metal or metalloid to those atoms.", "Electrons between the atoms, as in an electride, count as an atom's unless the density has a maximum there.", "The values leave out spin–orbit coupling."], "values": {"mean_charges_e": {"Ta": 1.04, "Nb": 1.02, "Tc": -1.03}, "mean_basin_volumes_Å3": {"Ta": 13.8, "Nb": 13.5, "Tc": 18.4}}, "structure": {"cell": {"a": 3.174, "c": 9.52}, "sites": [["Ta", "1a", 0, 0, 0], ["Nb", "2g", 0, 0, 0.3334], ["Tc", "1d", 0.5, 0.5, 0.5], ["Tc", "2h", 0.5, 0.5, 0.1663]], "relaxed_in": "r²SCAN", "starting_structure": "a calculated one from the Open Quantum Materials Database"}, "ground_state": {"method": "r²SCAN", "program": "our DFT code", "energy_above_hull_meV_per_atom": 1, "magnetic_order": "none"}, "run_times": {"this_property": ["Our DFT code, r²SCAN single point with Bader charges (6 atoms, 968 k-points): 52 s on 4 vCPUs (Intel Xeon)."]}}